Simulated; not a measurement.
{"formula": "CsPb2AlCl8", "space_group": "P-1", "property": "electric field gradients and quadrupole couplings", "method": {"name": "r²SCAN+rVV10", "program": "dft", "known_error": "In our tests on 74 crystals, 83 quadrupole couplings of various elements lay typically 10% from the measured ones, and within 25% four times in five, though small ones can be far off."}, "notes": ["The gradients are for atoms at rest. Vzz is the tensor's principal value of largest size. A coupling is the size of eQVzz/h, for the isotope's tabulated quadrupole moment Q (Stone, IAEA, INDC(NDS)-0833, 2021). A site's number counts its element's sites in the structure's order.", "Spin–orbit coupling is left out, which can move the gradients at and beside Pb. In our tests it moved some heavy elements' by next to nothing, and Bi's in Bi₂Se₃ by over half.", "We haven't compared a gradient at Pb with measurement, so the known error doesn't cover it.", "The remaining notes are on the crystal's structure and ground state.", "Without spin–orbit coupling, the gap in r²SCAN+rVV10 of a halide of Tl or Pb is typically about 10% too narrow.", "With spin–orbit coupling a gap in r²SCAN+rVV10 is usually too narrow, so it needn't be nearer the real one than the gap without."], "caution": "Some of these results are doubtful; see the notes after them.", "values": {"sites": {"Cs": {"Vzz_1e21_V_per_m2": 4.14, "asymmetry": 0.63, "isotope": "133Cs", "quadrupole_coupling_size_MHz": 0.344, "highest_NQR_line_MHz": 0.071}, "Pb": {"Vzz_1e21_V_per_m2": -14.1, "asymmetry": 0.97}, "Al": {"Vzz_1e21_V_per_m2": 0.68, "asymmetry": 0.12, "isotope": "27Al", "quadrupole_coupling_size_MHz": 2.41, "highest_NQR_line_MHz": 0.722}, "Cl1": {"Vzz_1e21_V_per_m2": -8.6, "asymmetry": 0.68, "Vzz_axis": "at 89° to its shortest bond (to Al)", "isotope": "35Cl", "quadrupole_coupling_size_MHz": 17.0, "highest_NQR_line_MHz": 9.12}, "Cl2": {"Vzz_1e21_V_per_m2": 7.36, "asymmetry": 0.2, "Vzz_axis": "towards a neighbouring Al", "isotope": "35Cl", "quadrupole_coupling_size_MHz": 14.5, "highest_NQR_line_MHz": 7.31}, "Cl3": {"Vzz_1e21_V_per_m2": 7.31, "asymmetry": 0.15, "Vzz_axis": "towards a neighbouring Al", "isotope": "35Cl", "quadrupole_coupling_size_MHz": 14.4, "highest_NQR_line_MHz": 7.24}, "Cl4": {"Vzz_1e21_V_per_m2": 5.68, "asymmetry": 0.69, "Vzz_axis": "at 26° to its shortest bond (to Pb)", "isotope": "35Cl", "quadrupole_coupling_size_MHz": 11.2, "highest_NQR_line_MHz": 6.03}}}, "structure": {"cell": {"a": 6.603, "b": 6.678, "c": 8.195, "alpha": 71.65, "beta": 90.65, "gamma": 91.01}, "sites": [["Cs", "1a", 0, 0, 0], ["Pb", "2i", 0.47, 0.4632, 0.2663], ["Al", "1g", 0, 0.5, 0.5], ["Cl", "2i", 0.027, 0.4347, 0.2334], ["Cl", "2i", 0.2468, 0.7624, 0.4116], ["Cl", "2i", 0.245, 0.2503, 0.6151], ["Cl", "2i", 0.4866, 0.7777, 0.9554]], "relaxed_in": "r²SCAN+rVV10", "starting_structure": "a calculated one from the Alexandria database"}, "ground_state": {"method": "r²SCAN+rVV10", "program": "dft", "energy_above_hull_meV_per_atom": 60, "magnetic_order": "none"}, "notes_on_the_results": {"notes": ["By Löwdin's projections, Cl1's p orbital along the axis of Vzz holds 1.91 electrons, and the two across it 1.77 each on average; Cl2's p orbital along the axis of Vzz holds 1.73 electrons, and the two across it 1.85 each on average; Cl3's p orbital along the axis of Vzz holds 1.73 electrons, and the two across it 1.85 each on average. These counts move charge from anions to cations, so they compare only between sites with like neighbours, and to about 0.03 electron. In our tests an imbalance of under 0.2 electron followed the gradient poorly.", "Where the asymmetry is near 1, Vzz's sign and axis say little."]}, "run_times": {"this_property": ["r²SCAN+rVV10 single point with electric field gradients (12 atoms, 120 k-points): 21 s on 16 vCPUs (Intel Xeon).", "r²SCAN+rVV10 single point (12 atoms, 120 k-points): 19 s on 16 vCPUs (Intel Xeon).", "Together these used 11 vCPU-minutes."]}}